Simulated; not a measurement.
{"material": "amorphous Sb₄₁Te₃₀S₂₉", "family": "selector and phase-change alloys", "design": {"base": "Sb", "second": "S", "second_percent": 29, "third": "Te", "third_percent": 30, "fourth": null, "fourth_percent": 0}, "nominal_atomic_percent": {"S": 29.0, "Sb": 41.0, "Te": 30.0}, "method": "One cell of this glass, which learned potentials quenched from the melt and DFT then relaxed. One cell's values scatter about the glass's. The melts were cooled under a load, which was chosen to bring six trial glasses near their measured densities. So fast a quench leaves more disorder than a real glass has, and the composition may really crystallise or unmix. VASP then calculated the cells in r²SCAN+rVV10 at one k-point, without spin. A cell counts as relaxed if no force is over 0.15 eV/Å. A learned potential proposes how the ions follow a strain or a field, and directions in which it slides are pinned. That can leave one cell's modulus a fifth too high. The moduli are Voigt's averages, an upper bound. Neighbours are counted within 0.4 Å of the sum of their covalent radii but not across four-membered rings, and their means are over the atoms. The mean bond length averages each kind of bond's median. The formation energy is from the elements' crystals and molecules, whose runs had their own cutoff and k-meshes, with no correction. The electrons' responses are plain r²SCAN's. The spectrum is of independent electrons on a finer mesh, with the empty bands raised by HSE06's shift. Tauc's line is fitted where α is 100,000 to 400,000 per cm. The index is at 1550 nm, from that spectrum alone. The index leaves out the defects' absorption, below the Tauc gap or under 0.25 eV in r²SCAN. A nearly gapless cell's index can be a fifth from the others'.", "check_against_measurements": {"summary": "Against measurements on chalcogenide films and glasses, this method's mean error, and its root-mean-square error in a change, were: density 3% low and 4% (32 cases, and 1 with no value); Young's modulus 14% low and 20% (32 cases); index 7% high and 11% (18 cases); dielectric constant κ 4% high and 24% (8 cases, and 2 with no value); Tauc gap 22% low and 29% (27 cases). Over amorphous materials of all sorts, they were 1% high and 2% for 50 bond lengths, and 1% high and 13% for 53 coordination numbers. Between like materials the Tauc gap did no better than predicting no change. There were too few cases to judge dielectric constant κ. No formation energy or thermal conductivity was compared.", "properties": {"density": {"bar": "met", "least_change_taken_as_resolved": "10%"}, "Young's modulus": {"bar": "missed, with an error in a change of 20%, against a bar of 13% and 44% for predicting no change", "least_change_taken_as_resolved": "22%"}, "refractive index": {"bar": "missed, with an error in a change of 11%, against a bar of 3.5% and 22% for predicting no change", "least_change_taken_as_resolved": "13%"}, "mean bond length": {"bar": "missed, with an error in a change of 2.7% among films, against a bar of 2% and 22% for predicting no change", "least_change_taken_as_resolved": "4%"}, "mean coordination number": {"bar": "missed, with an error in a change of 13% (15% among films), against a bar of 10% and 69% for predicting no change", "least_change_taken_as_resolved": "17%"}}, "failed": {"Tauc gap, between like materials": "an error in a change of 29%, against a bar of 9% and 24% for predicting no change"}}, "atoms_in_the_cell": {"S": 30, "Sb": 42, "Te": 31}, "density_g_per_cm3": 5.14, "youngs_modulus_gpa": 20.114, "mean_coordination": 2.524, "mean_bond_length_angstrom": 2.698, "formation_energy_ev_per_atom": -0.099, "static_dielectric_constant": 29.406, "refractive_index": 3.819, "tauc_gap_ev": 0.957, "bulk_modulus_gpa": 17.114, "shear_modulus_gpa": 7.712, "electronic_dielectric_constant": 12.965, "hse06_gap_between_levels_at_gamma_ev": 1.042, "failures": [], "structure_from_the_learned_potential": {"cubic_cell_side_angstrom": 14.68, "positions_angstrom": {"S": [[13.136, 5.162, 2.5], [4.079, 12.796, 7.068], [5.246, 0.93, 1.462], [10.725, 9.539, 6.826], [12.932, 11.1, 0.195], [8.161, 12.172, 6.712], [3.298, 6.788, 11.17], [3.961, 13.95, 10.459], [11.694, 13.055, 6.728], [11.087, 2.929, 0.426], [12.563, 14.542, 0.116], [2.281, 10.954, 4.767], [2.294, 5.411, 7.932], [12.456, 8.498, 9.928], [3.406, 14.243, 4.093], [4.855, 5.062, 5.258], [2.712, 2.627, 6.0], [12.789, 5.694, 13.375], [14.318, 2.595, 12.642], [1.561, 2.656, 9.41], [5.648, 9.694, 5.565], [13.137, 4.782, 9.864], [1.392, 8.963, 8.712], [5.616, 13.387, 13.539], [13.439, 7.039, 7.009], [7.909, 0.054, 10.862], [11.035, 9.422, 12.877], [14.007, 11.704, 9.658], [7.804, 1.663, 14.307], [2.653, 1.412, 12.844]], "Sb": [[5.042, 0.75, 12.143], [4.291, 1.875, 4.153], [13.503, 2.519, 8.111], [6.604, 13.508, 5.181], [9.452, 0.994, 12.628], [14.525, 7.399, 1.71], [12.263, 12.786, 1.879], [3.325, 5.173, 1.661], [7.15, 4.154, 11.77], [13.243, 1.995, 1.182], [0.033, 11.772, 5.236], [3.445, 9.028, 3.071], [11.432, 5.347, 0.803], [7.894, 12.276, 11.531], [0.815, 0.839, 11.243], [8.249, 2.679, 4.593], [2.712, 8.201, 13.567], [11.419, 9.222, 0.597], [6.637, 6.327, 3.965], [3.607, 13.792, 1.631], [10.086, 13.95, 8.404], [10.227, 11.568, 5.418], [3.68, 10.363, 6.951], [7.034, 4.478, 7.611], [12.513, 12.378, 11.603], [11.694, 6.518, 8.69], [11.343, 8.02, 4.975], [5.721, 13.204, 8.873], [10.226, 7.256, 12.041], [1.207, 6.769, 9.808], [12.194, 3.701, 11.984], [3.691, 6.835, 6.617], [6.093, 10.237, 14.605], [2.656, 1.037, 7.895], [2.967, 4.248, 11.911], [0.442, 1.669, 4.738], [6.357, 6.866, 12.352], [13.68, 9.429, 7.995], [1.297, 11.064, 11.083], [11.03, 3.557, 4.646], [7.154, 9.25, 7.504], [7.16, 14.221, 0.677]], "Te": [[6.277, 0.934, 7.04], [8.99, 4.289, 9.666], [4.825, 4.168, 14.012], [5.814, 6.89, 8.59], [0.202, 13.256, 2.843], [0.196, 8.805, 12.39], [14.19, 4.079, 5.858], [12.049, 0.23, 10.338], [10.001, 11.443, 9.759], [1.609, 6.791, 3.834], [13.103, 9.778, 3.678], [2.202, 2.638, 2.306], [1.618, 9.845, 1.116], [0.082, 14.602, 7.116], [9.241, 10.724, 1.613], [7.353, 4.176, 2.312], [4.023, 10.617, 12.77], [8.089, 8.578, 10.816], [4.992, 3.358, 10.052], [8.879, 8.809, 3.591], [0.411, 12.974, 13.008], [5.373, 11.624, 2.33], [8.798, 5.947, 5.921], [1.167, 5.531, 14.589], [8.71, 0.037, 3.654], [12.286, 1.148, 3.745], [5.34, 7.743, 1.174], [9.765, 12.985, 13.57], [10.743, 2.38, 7.169], [8.513, 6.526, 14.192], [5.38, 10.219, 9.51]]}}, "structure_relaxed_by_dft": {"cubic_cell_side_angstrom": 14.798, "positions_angstrom": {"S": [[13.227, 5.102, 2.491], [4.172, 12.699, 7.112], [5.241, 1.015, 1.461], [10.774, 9.557, 6.779], [12.879, 11.312, 0.121], [8.199, 12.231, 6.832], [3.366, 6.83, 11.301], [3.991, 14.005, 10.504], [11.735, 13.041, 6.786], [11.12, 2.966, 0.435], [12.79, 14.78, 0.087], [2.139, 10.989, 4.889], [2.325, 5.392, 8.068], [12.557, 8.432, 9.956], [3.435, 14.339, 4.07], [5.115, 4.89, 5.608], [2.67, 2.47, 6.043], [12.825, 5.751, 13.476], [14.54, 2.695, 12.771], [1.721, 2.523, 9.493], [5.764, 9.576, 5.66], [13.395, 4.755, 9.979], [1.458, 9.02, 8.824], [5.633, 13.523, 13.708], [13.768, 7.031, 7.126], [7.869, 0.036, 10.869], [11.153, 9.605, 12.819], [14.056, 11.7, 9.849], [7.721, 1.811, 14.201], [2.723, 1.398, 12.969]], "Sb": [[5.064, 0.732, 12.177], [4.303, 1.849, 4.113], [13.665, 2.494, 8.195], [6.625, 13.47, 5.231], [9.382, 1.299, 12.474], [14.607, 7.456, 1.73], [12.292, 13.017, 1.787], [3.388, 5.234, 1.708], [7.221, 4.354, 11.881], [13.303, 2.13, 1.246], [14.631, 11.725, 5.161], [3.371, 9.234, 3.163], [11.484, 5.367, 0.84], [8.052, 12.485, 11.789], [0.862, 0.897, 11.377], [8.32, 2.717, 4.786], [2.773, 8.292, 13.747], [11.143, 9.57, 0.469], [7.12, 6.54, 4.017], [3.651, 13.96, 1.576], [10.154, 14.03, 8.465], [10.221, 11.615, 5.476], [3.784, 10.234, 7.053], [7.024, 4.446, 7.544], [12.63, 12.559, 11.724], [11.969, 6.414, 8.678], [11.352, 7.984, 4.945], [5.768, 13.236, 8.936], [10.379, 7.388, 12.03], [1.297, 6.786, 9.887], [12.392, 3.724, 12.08], [3.836, 6.686, 6.691], [6.18, 10.337, 14.786], [2.646, 0.843, 7.918], [3.036, 4.341, 12.039], [0.444, 1.62, 4.794], [6.424, 7.098, 12.489], [13.875, 9.387, 8.09], [1.312, 11.155, 11.259], [11.176, 3.612, 4.817], [7.243, 9.137, 7.648], [7.256, 14.471, 0.589]], "Te": [[6.195, 0.781, 7.058], [9.061, 4.56, 9.797], [4.885, 4.278, 14.162], [5.88, 6.808, 8.737], [0.119, 13.313, 2.856], [0.239, 8.834, 12.546], [14.294, 4.071, 5.892], [12.148, 0.278, 10.345], [10.06, 11.586, 9.918], [1.58, 6.973, 3.873], [13.014, 9.851, 3.541], [2.156, 2.741, 2.385], [1.547, 9.892, 1.108], [14.788, 14.658, 7.127], [9.052, 11.299, 1.224], [7.696, 4.214, 2.436], [4.017, 10.716, 12.894], [8.157, 8.715, 10.879], [5.069, 3.422, 10.214], [9.131, 8.508, 3.267], [0.419, 13.068, 13.138], [5.376, 11.801, 2.333], [8.919, 6.038, 6.167], [1.201, 5.578, 14.783], [8.686, 0.103, 3.78], [12.296, 1.186, 3.774], [5.355, 7.911, 1.259], [9.835, 13.514, 13.758], [10.91, 2.413, 7.342], [8.676, 6.704, 14.22], [5.345, 10.131, 9.589]]}}, "run_times": ["melt and quench on a learned NEP in LAMMPS, and an anneal on PET-MAD-S 1.6, 6 runs (97 to 103 atoms): 1,112 to 1,325 s each on 4 vCPUs (AMD EPYC).", "r²SCAN+rVV10 relaxation in VASP, 6 runs (97 to 103 atoms): 553 to 2,649 s each on 16 vCPUs (AMD EPYC, Intel Xeon).", "r²SCAN response to a field in VASP, with no result, 2 runs: 8,145 to 10,188 s each on 16 vCPUs (AMD EPYC).", "r²SCAN+rVV10 elastic constants in VASP, 6 runs (97 to 103 atoms): 823 to 1,496 s each on 16 vCPUs (AMD EPYC, Intel Xeon).", "HSE06 levels in VASP, 4 runs (97 to 103 atoms): 168 to 231 s each on 16 vCPUs (AMD EPYC, Intel Xeon).", "r²SCAN optical spectrum in VASP, 4 runs (97 to 103 atoms): 453 to 1,005 s each on 16 vCPUs (AMD EPYC, Intel Xeon).", "r²SCAN response to a field in VASP, 2 runs (97 to 103 atoms): 1,130 to 2,507 s each on 16 vCPUs (AMD EPYC, Intel Xeon).", "r²SCAN+rVV10 force constants in VASP, 2 runs (97 to 103 atoms): 724 to 726 s each on 16 vCPUs (AMD EPYC)."]}